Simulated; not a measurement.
{"formula": "Bi2Ge3O9", "space_group": "P6_3/m", "property": "point defect", "of": {"defect": "Pr on Bi's site"}, "method": {"name": "r²SCAN supercell at one k-point, searched from several starting structures in PBEsol, corrected for its size, and set against HSE06's band edges, with the 4f electrons of Pr held in the core, as many as Pr³⁺ has", "program": "VASP 6.6.1, with our DFT code for the band edges and the permittivity, and pydefect 0.10.1 for the correction", "known_error": "This sort of defect wasn't checked systematically, but donors' levels deeper than 0.1 eV were 0.4 eV from measured ones on average, and anion vacancies' 0.6 eV; any level at which the 4f shell of Pr gains or loses an electron is missing, and so is any charge that needs one; formation energies were 0.5 eV off for Schottky and Frenkel pairs, nearly all in halides, and a like calculation of neutral oxygen vacancies was 0.8 eV off."}, "notes": ["Charges from +2 to −2 were calculated, in a supercell of 84 atoms whose images lie 9.9 Å apart. There, at one mean-value k-point, away from Γ, VASP relaxed twelve defect structures with PBEsol, and then, with r²SCAN, the best at each charge that the defect held. A relaxation stops, often at its first step in the second functional, once it is predicted to gain under 4 meV more in the first or 8 meV in the second, and that gain is counted. One that runs out of steps may have up to 50 meV left. The size correction (after Kumagai and Oba) uses a static permittivity of 8.5 to 11.9 by axis.", "The band edges are HSE06's, by our DFT code, 4.5 eV apart. Aligned by the mean electrostatic potential, HSE06's valence-band top lies 0.55 eV below r²SCAN's, and its conduction-band bottom 0.29 eV above r²SCAN's, whose gap is 3.69 eV with the supercell's settings. These values leave out spin–orbit coupling, which narrows the ground state's gap by 0.15 eV. Unless it is said below, a deep level stays put while those edges move, so its depth changes by that edge's shift.", "An electron that might trap itself beside it wasn't sought. Only the nearest neighbours are listed, so longer bonds may be left out.", "The remaining notes are on the crystal's structure and ground state.", "With spin–orbit coupling a gap in r²SCAN is usually too narrow, so it needn't be nearer the real one than the gap without."], "caution": "Some of these results are doubtful; see the notes after them.", "structure": {"cell": {"a": 7.001, "c": 9.904}, "sites": [["Bi", "4f", "1/3", "2/3", 0.0265], ["Ge", "6h", 0.2915, 0.0745, 0.25], ["O", "6h", 0.0662, 0.7999, 0.25], ["O", "12i", 0.0787, 0.6507, 0.603]], "relaxed_in": "r²SCAN", "starting_structure": "a measured one from the Crystallography Open Database"}, "values": {"stable_charges": null, "transition_levels": null, "formation_energy_with_fermi_level_at_valence_band_top_eV": null, "formation_energy_with_fermi_level_in_mid_gap_eV": null}, "ground_state": {"method": "r²SCAN", "program": "our DFT code", "energy_above_hull_meV_per_atom": 21, "magnetic_order": "none"}, "notes_on_the_results": {"notes": ["The defect's levels aren't settled, since at a charge of +2 the whole cell rearranged. Started from the same rearrangement, the perfect supercell gains nothing that matters in PBEsol, so the rearrangement is the defect's own, and reaches too far for this cell.", "The study goes on without counting those runs of the defect, so none of the numbers below is settled. That leaves no calculated state at a charge of +2, though one there may be stable. It may lie far lower, so any formation energy below may be far too high, and any charge beyond those that were calculated is a guess. As the Fermi level rises through the gap, the defect's charge goes from +1 to 0. (+1/0) lies 0.42 eV above the valence-band top and 4.11 eV below the conduction-band bottom: its hole traps itself on a pair of O that were 3.10 Å apart. That comes from the closed shell's own orbital, counted from the band edge, which avoids the self-interaction that spreads such a carrier. This level moves with that edge, so HSE06's shift is no part of its depth. This study doesn't try the perfect crystal, which may trap a hole as deeply by itself.", "At a charge of 0, it has 6 O at 2.34 to 2.62 Å, where Bi had 6 O at 2.15 to 2.72 Å. At a charge of +1 the defect has the trapped hole. It is shared by two O, which close from 3.10 to 2.34 Å and hold 48% and 40% of its orbital.", "Formation energy, not settled: 0.26 eV with the Fermi level in mid-gap (−0.16 eV at the valence-band top and 0.26 eV at the conduction-band bottom), under the conditions of growth that favour the defect most, with chemical potentials, counted from the elements at 0 K, of −8.03 eV for Pr and −1.87 eV for Bi, in equilibrium with solid GeO₂ from the Materials Project and solid Pr₂Ge₂O₇ (structure by analogy). Where the energy is below zero, the defect would form until it had moved the Fermi level. These energies put the crystal 21 meV per atom above its competing phases of other formulas, which is within the functional's error, so it is taken as level with them, which narrows the chemical potentials' range or fixes them.", "At a charge of +1 the defect can capture an electron from the conduction-band bottom, which frees 4.11 eV. Its luminescence isn't settled, since its levels aren't, so these numbers are only for information. The atoms then move, by 7.1 amu^½ Å in mass-weighted distance, and give 1.66 eV to phonons, so the emission peaks at 2.45 eV. Of that relaxation, 0.30 eV is the correction for the cell's size, mostly for the ions' polarisation beyond it. The motion and its forces are only those within the cell. By the forces that set off that motion, the phonons' mean energy is 47 meV, and so the Huang–Rhys factor is 35. That makes the band 0.66 eV wide at half its height in the cold, and 0.77 eV at 300 K. The two states' parabolas cross 0.91 eV up, which is the classical barrier to capture without light. Any error in HSE06's gap passes into these energies.", "At a charge of +2 at least one starting structure didn't settle, or rearranged the whole cell, and is left out. The 4f electrons of Pr are held in the core, so any band edge, level or trapping that they would bring is left out.", "These further numbers aren't settled. A state at a charge of +2 isn't counted, since the whole cell rearranged. If it is counted, then by r²SCAN's own states, at +2 and 0, without the trapped one, the uncounted state at a charge of +2 misses being stable by 0.82 eV.", "The remaining notes are on the crystal's structure and ground state.", "Without spin–orbit coupling, a wide gap in r²SCAN of an oxide of Bi is typically within about 10% of the measured edge of absorption."]}, "run_times": {"this_property": ["Our DFT code, r²SCAN single point, 2 runs (28 atoms): 14 s (48 k-points) and 19 s (108 k-points) on 4 vCPUs.", "Our DFT code, HSE06 single point (28 atoms, 18 k-points): 51 s on 16 vCPUs (AMD EPYC).", "Our DFT code, r²SCAN single point with band energies (28 atoms, 48 k-points, bands at 4 k-points): 9 s on 4 vCPUs (Intel Xeon 6975P-C).", "Our DFT code, r²SCAN DFPT Γ-point phonons, permittivity and Born charges with their ground state (28 atoms, 48 k-points, 48-point k-mesh for the density and further k-points of its own for the field's response): 2.8 min on 4 vCPUs (AMD EPYC 9R05).", "pydefect, finite-size charge corrections, 16 runs: 2 to 11 s each on 4 vCPUs, summing to 65 s.", "Its runs, timed or not, include those on the perfect crystal, and any on an element, but not those behind its hull of competing phases."]}}